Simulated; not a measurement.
{"fragment": "O2", "formula": "O2", "covered_by": "O*, 6 in the cell, or 6.0 a nm²", "face": "Rh(111)", "about": "Part of a network of reactions for the thermal atomic layer deposition of Rh on itself. The slab was cut from the crystal at rev-vdW-DF2's lattice (a = 3.811 Å), and is 6.6 Å thick, with its lowest 50% of atoms held. In rev-vdW-DF2's tests of this slab with Cl, CO and an adatom, a finer k-mesh than the energies' moved an energy of adsorption by up to 0.01 eV (0.6%), a wider cell (where the site was the same) by 0.04 eV (2.1%), and more held layers by 0.06 eV (3.0%), where the percentages are of those energies' mean size. The clean slab has no moment in rev-vdW-DF2, but r²SCAN+rVV10 has a magnetic state that is 3 meV an atom lower, which isn't used.", "method": "Plane-wave PAW DFT in our DFT code. rev-vdW-DF2 made the structures and vibrations, from starts that learned potentials proposed, and r²SCAN+rVV10, optB88-vdW and RPBE are single points on those structures. optB88-vdW is close kin to rev-vdW-DF2, so their agreement shows little. RPBE has no dispersion, so it binds large fragments too weakly, to the slab and to each other. A star marks what is adsorbed. Energies are electronic, with no zero-point energy unless they say so. PET-MAD ran with D3 dispersion. The slab is Rh64, with its lowest 32 atoms held, in a cell of 1.01 nm² by 22.5 Å, with a dipole correction. Its k-mesh is 2×2 shifted for structures and 3×3 shifted for energies, which are extrapolated from a Gaussian smearing of 0.2 eV. Each energy had a search for lower electronic states. rev-vdW-DF2's also tested for a magnet, and the other methods have spin only where it found one. In a bond or a structure the slab's atoms are marked (s) and the layer's (l), and z is from the slab's highest atom under the layer alone. Atoms count as bonded within 1.22 times the sum of their covalent radii plus 0.1 Å, and hollows of different stacking aren't told apart. Wavenumbers are with the slab held still, so by the reduced mass the stretch of a bond to one of its atoms is too low, by up to about half where that atom is much the lighter. The layer is held still too, so the stretch of a heavy atom's bond to one of its light atoms can be several times too low. The layer's copies are spectators, and whatever the equation names is added to them. Every structure has that same count, which stay whole on the slab but are arranged anew, and its energy is taken against the layer alone, as its own search arranged it, which needn't be the lowest way. What is added can squeeze the spectators into the rest of a small cell, which can cost more than on a wide face at this coverage. Only a metal atom that is added, bare or in a complex, may bond to spectators, and not if one of its ligands is their like. Any other bond to one counts as another species, and so as another step. Whether such a layer would form, or last at a process's temperature, isn't tested here.", "the_layer_alone_in_rev-vdW-DF2": {"copies_by_their_bonds": {"O to 3 Rh": 6}}, "known_errors": ["Against 9 binding energies of H, O and small molecules on Ru, Rh and Ir, derived from measurements, the mean absolute error was 0.33 eV (29% of the mean size) in rev-vdW-DF2, 0.49 (43%) in r²SCAN+rVV10, 0.33 (29%) in optB88-vdW and 0.29 (25%) in RPBE. In rev-vdW-DF2, all of them were too strong. RPBE's error is mostly that of NH₃ and two alkanes, which it binds too weakly or not at all. In rev-vdW-DF2, 7 differences between them of over 0.2 eV (0.61 on average) were 25% off, and 100% had the right sign. So rev-vdW-DF2 missed our pass mark (0.2 eV and 25%, with differences under 50% off and 85% right in sign). Trends between faces are barely tested. No measured case had a halogen, a precursor or a large ligand, or was on Mo or a compound.", "That check is of clean faces. Among spectators only two values were checked, water's binding among O on Ru and CO's barrier to burning among O on Rh (with 0.44 of a layer, against the measured 0.5), and the mean absolute error was 0.18 eV (20% of the mean size) in rev-vdW-DF2, 0.33 (37%) in r²SCAN+rVV10, 0.18 (21%) in optB88-vdW and 0.27 (30%) in RPBE. These are too few for a pass.", "A lower arrangement may exist. A fragment that is no step's reactant has seldom had such a start.", "Of 161 random states and tops on covered faces, a search twice as long from another seed found one lower by over 0.1 eV for 29 (18%), by 1.12 eV at most, and only a higher one for 25. It found one for 1 of the 2 that had none.", "In 14 random cases with no spin in the narrower cells, VASP's r²SCAN+rVV10 gave the saddles' heights over their two ends within 0.008 eV of this program's on average (1.0% of their mean size), and 0.04 eV at worst."], "search": "The learned potential PET-MAD relaxed 56 starts, and then 32 changes to the lowest. The starts brought the free molecule down onto the layer or into a hole in it, or took its poses from the clean face, so a lower form may lie behind a barrier. Another learned potential relaxed the lowest again. DFT relaxed 5 of the proposed structures.", "reaction": "O2(g) → O2*", "its_energy_eV": {"covered": {"rev-vdW-DF2": -1.35, "r²SCAN+rVV10": -1.39, "optB88-vdW": -1.36, "RPBE": -0.45, "range": "0.94 eV, 83% of their mean size (0.04 eV without RPBE)", "signs": "agree"}, "clean": {"rev-vdW-DF2": -1.7, "r²SCAN+rVV10": -1.71, "optB88-vdW": -1.73, "RPBE": -0.92}}, "rise_from_the_clean_face_eV": {"rev-vdW-DF2": 0.35, "r²SCAN+rVV10": 0.32, "optB88-vdW": 0.37, "RPBE": 0.47, "range": "0.15 eV, 40% of their mean size (0.05 eV without RPBE)", "signs": "agree"}, "in_rev-vdW-DF2": {"bonded": "O to 1 Rh; O to 2 Rh", "bonded_on_the_clean_face": "O to 2 Rh; O to 1 Rh", "bonds_to_the_slab_Å": {"O1–Rh(s)": [1.98], "O2–Rh(s)": [2.12, 2.13]}, "own_bonds_Å": {"O1–O2": 1.39}, "bader_charge_e": -0.61, "bader_charges_e": {"O1": -0.29, "O2": -0.32}, "work_function_eV": {"the_layer_alone": 6.18, "with_it": 6.37}, "wavenumbers_cm-1": "205 217 375 377 476 791", "to_the_nearest_spectators_Å": ["O2–O(l) 2.75", "O2–O(l) 2.77", "O2–O(l) 3.76"], "structure_Å": "O1 0.00 0.00 1.75; O2 -1.18 -0.71 1.58; Rh(s) 0.55 0.31 -0.13; Rh(s) -0.83 -2.00 -0.06; Rh(s) -2.19 0.22 -0.04; O(l) 0.59 -2.76 1.11; O(l) -2.07 1.87 1.08; O(l) -3.53 -3.60 1.12"}, "doubts": ["Some of these results are doubtful; see the notes after them."], "notes_on_the_results": {"doubts": ["In rev-vdW-DF2 1 of 3 starts of O2* on the clean face didn't stay as they were. The lowest of those became 2 O*, 2.59 eV below the given state, which may be short-lived."]}, "run_times": ["a search for a fragment's layers with the learned potential PET-MAD (84 atoms): 712 s on 16 vCPUs (AMD EPYC).", "anneals by molecular dynamics, and relaxations with a learned potential, and not DFT (70 atoms): 103 s on one shared H100.", "relaxations with a learned potential, and not DFT, 2 runs (70 to 72 atoms): 1 to 2 s each on one shared H100.", "rev-vdW-DF2 relaxation of a slab in our DFT code, 9 runs (70 to 72 atoms): 34 to 127 s each on 16 vCPUs (AMD EPYC, Intel Xeon).", "rev-vdW-DF2 single point on a slab in our DFT code, with a search for lower electronic states, 3 runs (70 to 72 atoms): 15 to 224 s each on 16 vCPUs (AMD EPYC).", "a search for a fragment's poses with the learned potential PET-MAD (66 atoms): 126 s on 16 vCPUs (AMD EPYC).", "a search for a fragment's poses among spectators with the learned potential PET-MAD, 2 runs (72 atoms): 99 to 241 s each on 16 vCPUs (AMD EPYC, Intel Xeon).", "r²SCAN+rVV10 single point on a slab in our DFT code, with a search for lower electronic states, 2 runs (70 to 72 atoms): 110 to 150 s each on 16 vCPUs (AMD EPYC).", "optB88-vdW single point on a slab in our DFT code, with a search for lower electronic states, 2 runs (70 to 72 atoms): 52 to 65 s each on 16 vCPUs (AMD EPYC, Intel Xeon).", "RPBE single point on a slab in our DFT code, with a search for lower electronic states, 2 runs (70 to 72 atoms): 28 to 43 s each on 16 vCPUs (AMD EPYC).", "rev-vdW-DF2 force constants of an adsorbate by finite differences in our DFT code (72 atoms): 197 s on 16 vCPUs (AMD EPYC)."]}